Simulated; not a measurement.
{"formula": "CrSnSe2", "space_group": "P1", "property": "relaxed structure and formation energy", "method": {"name": "r²SCAN", "program": "dft", "known_error": "On compounds other than oxides and halides in our tests, it missed measured formation enthalpies by 0.06 eV per atom and volumes by 1.6% on average. Its competing phases and elements may have used any of our builds. Put on one zero, their energies agreed within 0.13 meV per atom in nine of ten, but about one magnetic run in fifty ended in another state."}, "notes": ["A learned potential took the relaxation's first steps, and DFT finished it. No distortion of lower symmetry was looked for, except any that an order of spins or orbitals brings, so the crystal may be unstable against one.", "The values with spin–orbit coupling rest on a further run, with no atom moved and the spins started along c. All the others leave it out.", "The hull is built from a list of measured and predicted phases of these elements, in the same method. Most of those were relaxed by a learned potential and then loosely by DFT, which in a few left the potential's cell as it was.", "In our tests the cohesive energies of 22 transition metals missed by 0.4 eV per atom on average, and a compound carries its elements' errors in proportion.", "A label such as Cr1 counts that element's sites, in the structure's order.", "The formation energy is relative to antiferromagnetic bcc Cr, grey Sn and trigonal Se.", "Our list of phases has no other structure of this formula, so none was compared.", "Its gap is called direct or indirect in the zone of the magnetic cell, which is twice as large as the crystal's primitive cell and folds its bands.", "r²SCAN can choose the wrong magnetic order, or give one to a crystal that really has none."], "caution": "Some of these results are doubtful; see the notes after them.", "values": {"formation_energy_eV_per_atom": -0.518, "energy_above_hull_meV_per_atom": 117, "cohesive_energy_eV_per_atom": 3.47, "band_gap_eV": 0.68, "gap_is_direct": false, "least_direct_gap_eV": 0.86, "density_g_per_cm3": 5.45, "volume_Å3_per_atom": 25.05, "magnetic_order": "antiferromagnetic", "kind_of_order_is_decided_in_this_method": true, "net_moment_μB_per_formula_unit": 0.0, "formation_energy_with_spin_orbit_eV_per_atom": -0.513, "band_gap_with_spin_orbit_eV": 0.65, "dimensions_of_bonding": 3, "is_polar": true, "nearest_neighbours_Å": {"Cr–Se": 2.53, "Sn–Se": 2.66}, "neighbours": {"Cr1 and Cr2": "5 Se at 2.53 to 2.62 Å, 1 Cr at 2.67 Å and 1 Sn at 2.93 to 2.94 Å", "Sn1": "4 Se at 2.93 to 3.15 Å, 2 Cr at 2.93 and 2.94 Å and 2 Sn at 3.67 Å", "Sn2": "3 Se (2 at 2.66 and 1 at 2.92 Å) [SnSe₃ trigonal pyramid]", "Se1": "1 Cr at 2.59 Å and 2 Sn at 2.66 Å", "Se2": "4 Cr (2 at 2.58 and 2 at 2.59 Å)", "Se3": "2 Cr at 2.53 Å (93° apart) and 3 Sn (1 at 2.92, 1 at 2.94 and 1 at 3.15 Å)", "Se4": "3 Cr (2 at 2.54 and 1 at 2.62 Å) and 2 Sn at 2.93 and 3.14 Å"}, "lowest_mixture_of_other_formulas": [{"formula": "Cr2Se3", "space_group": "R-3", "share_of_atoms": 0.625, "formation_energy_eV_per_atom": -0.834, "structure_is_from": "the Materials Project"}, {"formula": "SnSe", "space_group": "Pnma", "share_of_atoms": 0.25, "formation_energy_eV_per_atom": -0.455, "structure_is_from": "the Materials Project"}, {"formula": "Sn", "share_of_atoms": 0.125}], "energy_above_that_mixture_meV_per_atom": 117}, "structure": {"cell": {"a": 3.673, "b": 6.603, "c": 8.931, "alpha": 76.98, "beta": 78.25, "gamma": 73.91}, "sites": [["Cr", "1a", 0, 0, 0], ["Cr", "1a", 0.1145, 0.6026, 0.1653], ["Sn", "1a", 0.3087, 0.6487, 0.825], ["Sn", "1a", 0.6922, 0.1501, 0.4596], ["Se", "1a", 0.0412, 0.4525, 0.4612], ["Se", "1a", 0.4603, 0.8759, 0.2038], ["Se", "1a", 0.5813, 0.0361, 0.7984], ["Se", "1a", 0.7711, 0.389, 0.0631]], "relaxed_in": "r²SCAN", "before_relaxation": {"source": "a calculated one from the Alexandria database", "space_group": "Cm", "cell": {"a": 12.544, "b": 3.725, "c": 9.807, "beta": 120.54}, "sites": [["Cr", "2a", 0, 0, 0], ["Cr", "2a", 0.1065, 0, 0.8353], ["Sn", "2a", 0.2684, 0, 0.1792], ["Sn", "2a", 0.6828, 0, 0.5555], ["Se", "2a", 0.0186, 0, 0.5323], ["Se", "2a", 0.4531, 0, 0.7968], ["Se", "2a", 0.5878, 0, 0.2046], ["Se", "2a", 0.7678, 0, 0.9289]]}}, "notes_on_the_results": {"notes": ["The crystal's relaxation began in space group Cm with 8 atoms in the primitive cell, and didn't keep that symmetry.", "Through its 5 Se, Cr1 shares edges with 3 Cr and 1 Sn, and corners with 4 Cr (Cr–Se–Cr 123 to 131°) and 6 Sn. Through its 5 Se, Cr2 shares edges with 3 Cr and 1 Sn, and corners with 4 Cr (Cr–Se–Cr 123 to 131°) and 4 Sn. Through its 4 Se, Sn1 shares edges with 2 Cr and 2 Sn, and corners with 6 Cr and 2 Sn (Sn–Se–Sn 97 to 98°). Through its 3 Se, Sn2 shares corners with 4 Cr and 4 Sn (Sn–Se–Sn 87 to 98°).", "Without a U, the gap in r²SCAN of a compound with moments on an open d shell can be several times too narrow."]}, "run_times": {"relaxation_and_ground_state": ["The learned potential PET-OMat, first guess at the structure, which DFT may not use (8 atoms): 12 s on 4 vCPUs (AMD EPYC).", "r²SCAN single point, 3 runs (8 atoms, spin-polarised): from 16 s (48 k-points) to 27 s (180 k-points, light settings) on 4 vCPUs (AMD EPYC), summing to 70 s.", "r²SCAN single point, 20 runs (spin-polarised): from 8 s (8 atoms, 200 k-points, light settings) to 51 s (32 atoms, 50 k-points, light settings) on 16 vCPUs, summing to 7.2 min.", "r²SCAN relaxation, 4 runs (spin-polarised): from 19 s (8 atoms, 108 k-points, 8 steps) to 56 s (16 atoms, 48 k-points, 7 steps) on 16 vCPUs (AMD EPYC), summing to 2.7 min.", "r²SCAN single point with band energies, 5 runs (16 atoms, spin-polarised): from 21 s (36 k-points, bands at 15 k-points) to 77 s (120 k-points, bands at 195 k-points) on 16 vCPUs, summing to 4.4 min.", "r²SCAN+SOC single point with band energies (16 atoms, 36 k-points, bands at 15 k-points): 60 s on 16 vCPUs (Intel Xeon).", "Together these used 4.2 vCPU-hours."]}}